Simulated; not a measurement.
{"formula": "CsY(SeO4)2", "space_group": "P-3m1", "property": "point defect", "of": {"defect": "O vacancy", "site_is_one_of": [["O", "2d", "1/3", "2/3", 0.0866], ["O", "6i", 0.1773, 0.8227, 0.3408]]}, "method": {"name": "HSE06 supercell at one k-point, with the atoms held where r²SCAN left them after a search in PBEsol, and corrected for its size", "program": "VASP 6.6.1, with our DFT code for the band gap and the permittivities, and pydefect 0.10.1 for the correction", "known_error": "Seven anion vacancies' levels were 0.5 eV from measured ones on average."}, "notes": ["Charges from +2 to 0 were calculated, in a supercell of 48 atoms whose images lie 10.3 Å apart. There, at one mean-value k-point, away from Γ, VASP relaxed six defect structures with PBEsol, and then, with r²SCAN, the best at each charge that the defect held. A relaxation stops, often at its first step in the second functional, once it is predicted to gain under 4 meV more in the first or 8 meV in the second, and that gain is counted. One that runs out of steps may have up to 50 meV left. The size correction (after Kumagai and Oba) uses a static permittivity of 5.4 to 6.9 by axis.", "The remaining notes are on the crystal's structure and ground state.", "The gap in r²SCAN is typically 20 to 30% too narrow, by our tests."], "caution": "Some of these results are doubtful; see the notes after them.", "structure": {"cell": {"a": 5.701, "c": 8.629}, "sites": [["Cs", "1a", 0, 0, 0], ["Y", "1b", 0, 0, 0.5], ["Se", "2d", "1/3", "2/3", 0.2735], ["O", "2d", "1/3", "2/3", 0.0866], ["O", "6i", 0.1773, 0.8227, 0.3408]], "relaxed_in": "r²SCAN", "starting_structure": "a calculated one from the Open Quantum Materials Database"}, "values": {"host_band_gap_eV": 6.16, "stable_charges": [1, 0], "further_charges_may_be_stable": true, "transition_levels": [{"charges": "+1/0", "above_valence_band_eV": 0.95, "below_conduction_band_eV": 5.21}]}, "ground_state": {"method": "r²SCAN", "program": "our DFT code", "energy_above_hull_meV_per_atom": 9, "magnetic_order": "none"}, "notes_on_the_results": {"notes": ["The perfect crystal gains by a distortion that a defect or a carrier set off in another calculation, so it is probably unstable at 0 K, and these numbers are for the undistorted form.", "VASP then ran HSE06 on three of the defect's structures and on the perfect cell, with the atoms held. Those are the states that were stable in r²SCAN or might become so, and the hybrid hasn't tested any other charge. The valence-band top is the perfect cell's highest level, moved by r²SCAN's step from its k-point to the true top, and the gap of 6.2 eV is HSE06's by our DFT code.", "As the Fermi level rises through the gap, the defect's charge goes from +1 to 0. (+1/0) lies 0.95 eV above the valence-band top and 5.21 eV below the conduction-band bottom. No negative state was found to be stable in the gap.", "Counting from the valence-band top, the study from r²SCAN's energies, in the same gap, has (+2/+1) at 0.07 eV; (+1/0) at 1.05 eV.", "At a charge of +1, with one unpaired electron and 93% of the atoms' spin on three O and one Se, its nearest Se (at first 1.61 Å away) moves about 0.15 Å outwards. At a charge of 0, its nearest Se (at first 1.61 Å away) moves about 0.1 Å inwards.", "It didn't settle on every site, so a lower one may have been missed. No run was made at a negative charge, since the search stops where PBEsol shows no level of the defect's own for more electrons, so such a state isn't ruled out.", "The study in r²SCAN has these doubts, which the hybrid hasn't tested. At a charge of +2, the Se that has lost its O may regain a fourth bond by sharing an anion from nearby. Two thirds of such vacancies relaxed to that form in our runs, but no starting structure had it, and this one may have missed it. Of eight that missed it and were repeated in a larger supercell, two reached it there, in zircon-type YVO₄ and ScVO₄, and their energies fell by 1.7 and 1.0 eV. So here the energy at +2 may be too high, and a level too low or missing.", "In the study in r²SCAN, the last hole at a charge of +1 is bound hardly more deeply, if at all, than one that traps itself in the perfect crystal, which gains 1.25 eV with its self-interaction avoided. So it may belong or pass to the host, and that charge may not be stable. HSE06 often makes so wide a gap too narrow, by a few tenths of an eV or, in the widest, by over 2 eV, so levels may lie further from one edge or both than is given, and one just inside the true gap may be missed.", "The remaining notes are on the crystal's structure and ground state.", "The crystal lies 9 meV per atom above another structure of this formula, one from Alexandria in space group P-3."]}, "run_times": {"this_property": ["Our DFT code, r²SCAN single point (12 atoms, 48 k-points): 8 s on 4 vCPUs (Intel Xeon).", "Our DFT code, HSE06 single point with band energies (12 atoms, 36 k-points, bands at 2 k-points): 37 s on 16 vCPUs (Intel Xeon).", "Our DFT code, r²SCAN single point with band energies (12 atoms, 100 k-points, bands at 4 k-points): 11 s on 4 vCPUs (Intel Xeon).", "Our DFT code, r²SCAN DFPT Γ-point phonons, permittivity and Born charges with their ground state (12 atoms, 48 k-points, further k-points of its own for the field's response): 26 s on 16 vCPUs (Intel Xeon).", "pydefect, finite-size charge corrections, 9 runs: 2 to 3 s each on 4 vCPUs, summing to 19 s.", "Its runs, timed or not, include those on the perfect crystal, and the semilocal search for the defect's structures."]}}